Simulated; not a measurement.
{"formula": "Ba3Al2As4", "space_group": "Pnma", "property": "electric field gradients and quadrupole couplings", "method": {"name": "r²SCAN+rVV10", "program": "dft", "known_error": "In our tests on 74 crystals, 83 quadrupole couplings of various elements lay typically 10% from the measured ones, and within 25% four times in five, though small ones can be far off."}, "notes": ["The gradients are for atoms at rest. Vzz is the tensor's principal value of largest size. A coupling is the size of eQVzz/h, for the isotope's tabulated quadrupole moment Q (Stone, IAEA, INDC(NDS)-0833, 2021). A site's number counts its element's sites in the structure's order.", "The remaining notes are on the crystal's structure and ground state.", "The gap in r²SCAN+rVV10 is typically 20 to 30% too narrow, by our tests."], "caution": "Some of these results are doubtful; see the notes after them.", "values": {"sites": {"Ba1": {"Vzz_1e21_V_per_m2": -9.18, "asymmetry": 0.65, "isotope": "137Ba", "quadrupole_coupling_size_MHz": 52.4, "highest_NQR_line_MHz": 28.0}, "Ba2": {"Vzz_1e21_V_per_m2": -4.51, "asymmetry": 0.43, "isotope": "137Ba", "quadrupole_coupling_size_MHz": 25.8, "highest_NQR_line_MHz": 13.3}, "Al": {"Vzz_1e21_V_per_m2": -0.79, "asymmetry": 0.87, "isotope": "27Al", "quadrupole_coupling_size_MHz": 2.81, "highest_NQR_line_MHz": 0.759}, "As1": {"Vzz_1e21_V_per_m2": -12.4, "asymmetry": 0.32, "Vzz_axis": "at 80° to its shortest bond (to Al)", "isotope": "75As", "quadrupole_coupling_size_MHz": 93.5, "highest_NQR_line_MHz": 47.5}, "As2": {"Vzz_1e21_V_per_m2": -9.3, "asymmetry": 0.06, "Vzz_axis": "at 83° to its shortest bond (to Al)", "isotope": "75As", "quadrupole_coupling_size_MHz": 69.9, "highest_NQR_line_MHz": 35.0}, "As3": {"Vzz_1e21_V_per_m2": 4.42, "asymmetry": 0.89, "Vzz_axis": "at 67° to its shortest bond (to Al)", "isotope": "75As", "quadrupole_coupling_size_MHz": 33.3, "highest_NQR_line_MHz": 18.7}}}, "structure": {"cell": {"a": 7.441, "b": 11.796, "c": 11.88}, "sites": [["Ba", "4c", 0.0934, 0.25, 0.2384], ["Ba", "8d", 0.0807, 0.076, 0.8622], ["Al", "8d", 0.0593, 0.1256, 0.5374], ["As", "4c", 0.3148, 0.25, 0.4721], ["As", "4c", 0.4075, 0.25, 0.8258], ["As", "8d", 0.158, 0.559, 0.6136]], "relaxed_in": "r²SCAN+rVV10", "starting_structure": "a calculated one from the Materials Project"}, "ground_state": {"method": "r²SCAN+rVV10", "program": "dft", "energy_above_hull_meV_per_atom": 0, "magnetic_order": "none"}, "notes_on_the_results": {"notes": ["By Löwdin's projections, As1's p orbital along the axis of Vzz holds 1.44 electrons, and the two across it 1.26 each on average; As2's p orbital along the axis of Vzz holds 1.42 electrons, and the two across it 1.26 each on average; As3's p orbital along the axis of Vzz holds 1.28 electrons, and the two across it 1.36 each on average. These counts move charge from anions to cations, so they compare only between sites with like neighbours, and to about 0.03 electron. In our tests an imbalance of under 0.2 electron followed the gradient poorly.", "Where the asymmetry is near 1, Vzz's sign and axis say little.", "The remaining notes are on the crystal's structure and ground state.", "An estimate puts this formula's other structure higher. It rests on a stored DFT result in the DFT code's r²SCAN, shifted by a fit to the scale of the DFT code's r²SCAN+rVV10. Only the shift depends on a structure that a learned potential relaxed."]}, "run_times": {"this_property": ["r²SCAN+rVV10 single point with electric field gradients (36 atoms, 54 k-points): 44 s on 16 vCPUs (AMD EPYC).", "r²SCAN+rVV10 single point (36 atoms, 54 k-points): 50 s on 16 vCPUs (AMD EPYC).", "Together these used 25 vCPU-minutes."]}}